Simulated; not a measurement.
{"formula": "Zr2Al4C5", "space_group": "R-3m", "property": "electric field gradients and quadrupole couplings", "method": {"name": "r²SCAN", "program": "dft", "known_error": "In our tests on 74 crystals, 83 quadrupole couplings of various elements lay typically 10% from the measured ones, and within 25% four times in five, though small ones can be far off."}, "notes": ["The gradients are for atoms at rest. Vzz is the tensor's principal value of largest size. A coupling is the size of eQVzz/h, for the isotope's tabulated quadrupole moment Q (Stone, IAEA, INDC(NDS)-0833, 2021). A site's number counts its element's sites in the structure's order.", "At C1, C2 and C3, a coarser mesh of k-points may change the gradient by up to a quarter, or by 0.04 × 10²¹ V/m² where it is small.", "The remaining notes are on the crystal's structure and ground state.", "A measured crystal that otherwise matches it is reported with a distortion to a lower symmetry, which the calculated one lacks."], "caution": "Some of these results are doubtful; see the notes after them.", "structure": {"cell": {"a": 3.342, "c": 41.013}, "sites": [["Zr", "6c", 0, 0, 0.3665], ["Al", "6c", 0, 0, 0.0891], ["Al", "6c", 0, 0, 0.1891], ["C", "3a", 0, 0, 0], ["C", "6c", 0, 0, 0.1363], ["C", "6c", 0, 0, 0.2662]], "relaxed_in": "r²SCAN", "starting_structure": "a calculated one from the Materials Project"}, "values": {"sites": {"Zr": {"Vzz_1e21_V_per_m2": null}, "Al1": {"Vzz_1e21_V_per_m2": -3.27, "asymmetry": 0.0, "Vzz_axis": "along c (towards a neighbouring C)", "isotope": "27Al", "quadrupole_coupling_size_MHz": 11.6, "highest_NQR_line_MHz": 3.48}, "Al2": {"Vzz_1e21_V_per_m2": 4.62, "asymmetry": 0.0, "Vzz_axis": "along c (towards a neighbouring C)", "isotope": "27Al", "quadrupole_coupling_size_MHz": 16.4, "highest_NQR_line_MHz": 4.91}, "C1": {"Vzz_1e21_V_per_m2": -0.19, "asymmetry": 0.0}, "C2": {"Vzz_1e21_V_per_m2": 1.12, "asymmetry": 0.0}, "C3": {"Vzz_1e21_V_per_m2": -0.26, "asymmetry": 0.0}}}, "ground_state": {"method": "r²SCAN", "program": "dft", "energy_above_hull_meV_per_atom": 29, "magnetic_order": "none"}, "notes_on_the_results": {"notes": ["In 10²¹ V/m², Vzz comes out as +0.1 (asymmetry 0.00) at Zr. That isn't given as a value, since it changes much with the k-points.", "By Löwdin's projections, Al1's p orbital along the axis of Vzz holds 0.59 electrons, and the two across it 0.51 each on average; Al2's p orbital along the axis of Vzz holds 0.45 electrons, and the two across it 0.53 each on average. These counts move charge from anions to cations, so they compare only between sites with like neighbours, and to about 0.03 electron. In our tests an imbalance of under 0.2 electron followed the gradient poorly."]}, "run_times": {"this_property": ["r²SCAN single point with electric field gradients (11 atoms, 1,600 k-points): 7 s on 16 vCPUs (AMD EPYC).", "r²SCAN single point with electric field gradients (11 atoms, 675 k-points): 7 s on 4 vCPUs (AMD EPYC).", "r²SCAN single point (11 atoms, 675 k-points): 9 s on 4 vCPUs (AMD EPYC).", "Together these used 2.9 vCPU-minutes."]}}